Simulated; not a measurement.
{"material": "amorphous SiO₂/largely crystalline HfO₂ with an oxide layer of 75% Be and 25% Ge", "family": "dipole layers between amorphous silica and largely crystalline hafnia", "design": {"dopant": "Be", "codopant": "Ge", "share": 25}, "added_cations_1e14_per_cm2": {"Be": 5.44, "Ge": 1.81}, "method": "Learned potentials made this structure. NEP89 quenched the two films, and PET-MAD relaxed them, and then, with every mass set to 25 u, melted the middle of the stack at 5000 K, held it at 3200 K for 4.5 ps, cooled it to 1400 K in 9 ps and then to 100 K, and relaxed it. r²SCAN at 500 eV (PAW, Γ point, dipole correction) then relaxed it for up to 12 steps, towards 0.12 eV/Å. Atoms tagged 0 stayed where the potentials put them, and those tagged 2 moved as one body. The undoped stacks' and crystalline oxides' values were calculated beforehand in the DFT code, with the same PAW files. A threshold shift is the vacuum step of a blank, which is the same stack with a layer of HfO₂, less this stack's.", "check_against_measurements": "This method missed its check: for six elements, differences between mean shifts were 0.32 V off, where 0.25 was allowed and predicting no change gives 0.44. That supports a large change's direction, and not its size. The other quantities are unchecked. No measured shift was compared for Be. No measured shift was compared for Ge.", "limits": "There is no silicon channel, gate metal or fixed charge, and the layer was put at the interface by hand. The potentials have no explicit long-range electrostatics. PET-MAD's energies favour large dipoles more than r²SCAN's do, so it probably exaggerates differences between layers. The slab's free faces can set its gap. The melt's height is fixed by an assumed volume for each oxide, which the added thickness mostly repeats.", "note": "This is one small glass. Its step scatters from glass to glass by 0.6 to 1.2 V, depending on the layer, so only the mean of many is a prediction. A state's shares are as the DFT code divides it among the atoms, and another division would give other shares.", "zero_of_the_shifts": "The blank only adds HfO₂ to HfO₂, which should shift nothing, yet its vacuum step lies 0.26 ± 0.05 V from that of the stack with no layer, for an unknown cause. So the zero of these shifts is unsure by about that much, and those from the blank were mostly more negative than the measured ones.", "threshold_shift_of_all_cells_V": {"mean": 0.095, "standard_error": 0.079, "cells": 124, "mean_from_the_stack_with_no_layer": 0.355}, "r2SCAN": {"vacuum_step_hafnia_less_silica_eV": -1.337, "slab_gap_eV": 4.051, "highest_filled_state_shares": {"Si": 0.02, "O": 0.94, "Hf": 0.03, "Ge": 0.0, "Be": 0.02}, "lowest_empty_state_shares": {"Si": 0.0, "O": 0.42, "Hf": 0.56, "Ge": 0.01, "Be": 0.0}, "threshold_shift_V": -0.575, "largest_force_left_eV_per_angstrom": 0.077, "dopants": {"Be": {"effective_coordination_number": 3.19, "oxygen_bond_angstrom": 1.589, "share_of_its_oxygens_on_Si": 0.53, "share_of_its_oxygens_on_Hf": 0.53}, "Ge": {"effective_coordination_number": 3.97, "oxygen_bond_angstrom": 1.754, "share_of_its_oxygens_on_Si": 0.38, "share_of_its_oxygens_on_Hf": 0.62}}, "Si_O_Si_bridges": 42, "oxygens_on_one_Si": 12, "O_O_bonds": 0}, "structure_from_the_learned_potentials": {"cell_angstrom": [10.5, 10.5, 28.0], "elements": "Si Si O O O O Si Si O Si Si Si O O Si O O O O O Si Si Si O Si Si O O Si Si O Si O O O O O Si Si O O O O O O O O O O O Si O Si O O O Si O O O Si O O O O O O O O Si Si O O O O O O O O Hf Hf O Hf Hf O O Hf O O Hf Hf O O O Hf O O O O O O O Hf O O Hf Hf Hf Hf O O Hf Hf O O O Hf Hf O O O O O O Hf O O Hf Hf O O O O Hf O O Hf O O O Hf O Hf O O O Ge O Be Be Be Ge Be O O O Be O O O O Be", "tags": "010100010111011111010101011000001110111100011011101101011010000110011010122222112222222112211212121211111112222112212221112122121212211111221111111111111111111111", "positions_angstrom": [[0.085, 1.847, 6.357], [0.964, 7.983, 9.299], [5.733, 1.923, 9.02], [1.018, 1.354, 14.181], [9.48, 2.924, 5.726], [9.494, 8.159, 6.297], [8.336, 3.964, 6.353], [1.945, 9.665, 11.736], [6.788, 7.422, 6.068], [3.446, 3.168, 11.655], [6.855, 1.465, 10.191], [4.965, 1.329, 13.66], [6.843, 3.628, 5.778], [3.007, 6.724, 13.591], [4.89, 9.461, 10.792], [3.876, 4.547, 12.352], [5.205, 8.61, 12.138], [0.376, 2.672, 18.834], [8.656, 5.58, 6.249], [7.606, 7.728, 12.908], [0.212, 9.227, 6.648], [10.103, 5.3, 10.18], [4.4, 2.756, 8.625], [2.904, 2.816, 15.549], [8.275, 7.118, 6.729], [7.952, 7.012, 9.923], [1.07, 0.553, 11.657], [4.267, 8.167, 5.286], [3.259, 9.254, 6.036], [3.869, 7.798, 8.404], [1.657, 8.867, 5.925], [5.261, 3.991, 6.04], [10.12, 7.715, 13.054], [6.527, 6.922, 10.67], [4.265, 1.944, 12.312], [4.216, 2.88, 5.414], [3.394, 10.053, 11.074], [0.814, 1.794, 12.621], [6.201, 7.362, 12.202], [3.633, 3.199, 10.033], [1.594, 2.156, 5.808], [10.28, 0.24, 6.161], [2.362, 7.375, 8.832], [4.74, 8.317, 9.643], [4.365, 5.015, 15.019], [8.092, 7.309, 8.35], [8.347, 1.561, 9.427], [6.137, 10.475, 10.49], [7.235, 2.235, 11.559], [3.715, 9.208, 7.607], [4.387, 3.471, 15.586], [8.837, 8.184, 10.661], [5.203, 6.975, 5.965], [5.612, 6.226, 13.154], [8.313, 3.641, 7.934], [1.923, 9.124, 13.251], [8.894, 8.477, 12.252], [0.012, 2.103, 7.959], [0.126, 6.568, 9.304], [4.516, 6.73, 7.405], [3.172, 1.799, 6.085], [5.078, 5.465, 5.34], [3.427, 1.845, 7.696], [1.865, 3.033, 12.201], [10.215, 3.759, 9.742], [3.462, 0.288, 5.529], [4.916, 3.97, 7.652], [8.52, 5.548, 10.292], [8.879, 10.011, 12.663], [9.313, 2.744, 8.827], [4.145, 5.652, 13.498], [0.502, 9.185, 8.267], [6.77, 9.019, 15.247], [4.309, 4.287, 20.901], [1.832, 2.531, 22.659], [4.641, 6.036, 22.713], [9.891, 2.529, 22.714], [1.832, 6.034, 22.66], [5.343, 2.589, 14.648], [0.015, 5.848, 15.826], [3.198, 9.533, 21.186], [7.081, 9.535, 22.658], [5.786, 7.782, 22.288], [0.535, 4.279, 22.288], [4.309, 0.784, 20.902], [1.781, 7.784, 20.7], [0.534, 7.78, 22.287], [8.318, 7.948, 17.258], [5.49, 5.906, 18.797], [0.537, 0.78, 22.289], [8.449, 9.532, 21.186], [0.299, 5.372, 11.645], [5.758, 9.291, 18.425], [9.561, 0.781, 20.901], [7.916, 0.071, 14.345], [7.031, 7.78, 20.7], [1.019, 7.571, 15.188], [1.832, 9.532, 22.659], [8.21, 9.704, 19.087], [7.083, 6.035, 22.66], [7.744, 3.873, 16.996], [3.012, 9.692, 18.995], [6.74, 4.217, 18.62], [3.813, 0.425, 14.441], [8.322, 1.93, 14.14], [1.737, 7.781, 18.584], [1.449, 4.417, 18.42], [3.198, 6.036, 21.186], [5.784, 0.782, 22.288], [4.64, 9.532, 22.713], [7.079, 2.532, 22.658], [4.147, 9.718, 17.358], [9.332, 9.765, 17.332], [9.892, 6.03, 22.711], [1.781, 4.283, 20.703], [8.698, 6.394, 15.244], [8.448, 2.53, 21.187], [8.449, 6.031, 21.186], [4.638, 2.536, 22.714], [8.187, 2.438, 19.083], [2.934, 2.507, 18.796], [0.504, 9.395, 18.462], [9.559, 4.278, 20.902], [5.674, 2.545, 19.148], [3.198, 2.535, 21.186], [7.031, 0.782, 20.702], [10.476, 0.97, 17.098], [5.784, 4.284, 22.289], [9.247, 2.612, 17.372], [7.029, 4.284, 20.703], [8.071, 5.914, 19.109], [1.781, 0.785, 20.701], [9.56, 7.782, 20.899], [6.897, 7.482, 18.637], [2.464, 4.986, 16.831], [2.882, 6.02, 19.067], [6.7, 0.783, 18.617], [4.844, 3.785, 17.136], [4.31, 7.784, 20.899], [9.891, 9.53, 22.713], [1.447, 0.945, 18.54], [0.499, 6.376, 17.945], [4.159, 5.951, 17.246], [7.934, 0.795, 16.948], [6.058, 6.826, 16.628], [2.402, 0.319, 16.711], [2.424, 1.182, 15.184], [0.028, 4.095, 16.808], [10.465, 8.49, 14.49], [2.139, 7.834, 14.06], [0.375, 4.134, 12.672], [7.441, 7.512, 15.73], [8.362, 2.339, 12.66], [0.343, 5.104, 13.967], [6.175, 0.372, 13.426], [3.276, 7.814, 17.129], [4.446, 2.432, 18.173], [1.151, 8.617, 10.769], [4.936, 1.043, 17.428], [9.534, 9.426, 15.286], [10.005, 2.754, 12.444], [0.124, 6.245, 12.922]]}, "structure_after_r2SCAN": {"cell_angstrom": [10.5, 10.5, 28.0], "elements": "Si Si O O O O Si Si O Si Si Si O O Si O O O O O Si Si Si O Si Si O O Si Si O Si O O O O O Si Si O O O O O O O O O O O Si O Si O O O Si O O O Si O O O O O O O O Si Si O O O O O O O O Hf Hf O Hf Hf O O Hf O O Hf Hf O O O Hf O O O O O O O Hf O O Hf Hf Hf Hf O O Hf Hf O O O Hf Hf O O O O O O Hf O O Hf Hf O O O O Hf O O Hf O O O Hf O Hf O O O Ge O Be Be Be Ge Be O O O Be O O O O Be", "tags": "010100010111011111010101011000001110111100011011101101011010000110011010122222112222222112211212121211111112222112212221112122121212211111221111111111111111111111", "positions_angstrom": [[0.085, 1.847, 6.357], [0.962, 7.985, 9.277], [5.733, 1.923, 9.02], [0.948, 1.344, 14.037], [9.48, 2.924, 5.726], [9.494, 8.159, 6.297], [8.336, 3.964, 6.353], [1.931, 9.702, 11.668], [6.788, 7.422, 6.068], [3.39, 3.207, 11.601], [6.854, 1.478, 10.188], [4.925, 1.352, 13.59], [6.843, 3.628, 5.778], [2.988, 6.817, 13.486], [4.892, 9.477, 10.766], [3.795, 4.61, 12.254], [5.211, 8.626, 12.11], [0.248, 2.668, 18.63], [8.656, 5.58, 6.249], [7.608, 7.711, 12.838], [0.212, 9.227, 6.648], [10.115, 5.328, 10.119], [4.4, 2.756, 8.625], [2.814, 2.811, 15.358], [8.275, 7.118, 6.729], [7.945, 7.025, 9.915], [1.052, 0.588, 11.516], [4.267, 8.167, 5.286], [3.259, 9.254, 6.036], [3.869, 7.798, 8.404], [1.657, 8.867, 5.925], [5.261, 3.991, 6.04], [10.116, 7.738, 12.96], [6.505, 6.908, 10.626], [4.178, 1.98, 12.279], [4.216, 2.88, 5.414], [3.394, 10.072, 11.032], [0.745, 1.81, 12.489], [6.192, 7.367, 12.152], [3.604, 3.224, 9.993], [1.594, 2.156, 5.808], [10.28, 0.24, 6.161], [2.362, 7.375, 8.832], [4.75, 8.323, 9.63], [4.256, 5.026, 14.894], [8.092, 7.309, 8.35], [8.353, 1.567, 9.439], [6.144, 10.485, 10.478], [7.204, 2.282, 11.544], [3.715, 9.208, 7.607], [4.284, 3.482, 15.45], [8.805, 8.234, 10.612], [5.203, 6.975, 5.965], [5.584, 6.23, 13.096], [8.313, 3.641, 7.934], [1.897, 9.216, 13.201], [8.873, 8.517, 12.203], [0.012, 2.103, 7.959], [0.103, 6.588, 9.221], [4.516, 6.73, 7.405], [3.172, 1.799, 6.085], [5.078, 5.465, 5.34], [3.427, 1.845, 7.696], [1.802, 3.066, 12.115], [10.222, 3.786, 9.699], [3.462, 0.288, 5.529], [4.916, 3.97, 7.652], [8.544, 5.583, 10.327], [8.833, 10.045, 12.629], [9.313, 2.744, 8.827], [4.091, 5.709, 13.394], [0.502, 9.185, 8.267], [6.691, 8.981, 15.064], [4.167, 4.279, 20.69], [1.69, 2.524, 22.448], [4.499, 6.029, 22.502], [9.749, 2.522, 22.502], [1.69, 6.026, 22.448], [5.297, 2.61, 14.573], [-0.011, 5.858, 15.691], [3.056, 9.526, 20.975], [6.939, 9.528, 22.446], [5.644, 7.775, 22.076], [0.393, 4.271, 22.077], [4.167, 0.777, 20.691], [1.639, 7.777, 20.489], [0.392, 7.772, 22.076], [8.181, 7.94, 17.093], [5.335, 5.913, 18.612], [0.395, 0.772, 22.077], [8.307, 9.525, 20.974], [0.377, 5.415, 11.544], [5.637, 9.29, 18.215], [9.419, 0.773, 20.69], [7.856, 0.119, 14.323], [6.889, 7.772, 20.489], [0.992, 7.613, 15.095], [1.69, 9.524, 22.448], [8.074, 9.728, 18.895], [6.941, 6.028, 22.449], [7.559, 3.83, 16.776], [2.9, 9.668, 18.788], [6.584, 4.209, 18.408], [3.801, 0.415, 14.379], [8.322, 1.982, 14.127], [1.639, 7.79, 18.384], [1.306, 4.406, 18.232], [3.056, 6.028, 20.975], [5.642, 0.775, 22.077], [4.498, 9.525, 22.501], [6.937, 2.524, 22.446], [4.041, 9.716, 17.143], [9.223, 9.731, 17.194], [9.75, 6.023, 22.499], [1.639, 4.275, 20.492], [8.669, 6.391, 15.099], [8.306, 2.522, 20.976], [8.306, 6.023, 20.974], [4.496, 2.529, 22.503], [8.067, 2.409, 18.845], [2.81, 2.494, 18.608], [0.388, 9.388, 18.304], [9.417, 4.271, 20.691], [5.548, 2.53, 18.977], [3.056, 2.528, 20.974], [6.889, 0.774, 20.49], [10.324, 0.949, 16.928], [5.641, 4.276, 22.078], [9.097, 2.605, 17.112], [6.886, 4.277, 20.492], [7.92, 5.896, 18.894], [1.639, 0.778, 20.49], [9.417, 7.774, 20.687], [6.741, 7.457, 18.432], [2.286, 5.019, 16.614], [2.751, 6.016, 18.857], [6.576, 0.783, 18.403], [4.686, 3.796, 17.006], [4.168, 7.777, 20.688], [9.749, 9.523, 22.501], [1.304, 0.944, 18.353], [0.367, 6.397, 17.782], [4.024, 5.959, 17.044], [7.788, 0.727, 16.687], [5.964, 6.773, 16.426], [2.267, 0.304, 16.54], [2.356, 1.162, 15.024], [-0.121, 4.099, 16.642], [10.418, 8.489, 14.397], [2.117, 7.915, 13.994], [0.412, 4.16, 12.562], [7.363, 7.47, 15.544], [8.333, 2.394, 12.641], [0.356, 5.117, 13.846], [6.151, 0.427, 13.338], [3.177, 7.819, 16.92], [4.319, 2.419, 18.013], [1.148, 8.608, 10.751], [4.808, 1.048, 17.245], [9.458, 9.391, 15.17], [9.954, 2.792, 12.348], [0.149, 6.276, 12.817]]}, "run_times": ["melt and quench of 2 cells with the learned potential PET-MAD, 64 runs (162 atoms): 2,275 to 5,627 s each on 4 vCPUs (AMD EPYC, Intel Xeon).", "r²SCAN relaxation, 128 runs (162 atoms): 109 to 960 s each on 16 vCPUs (AMD EPYC, Intel Xeon).", "HSE06 single point, 4 runs (162 atoms): 334 to 816 s each on 16 vCPUs (AMD EPYC, Intel Xeon)."]}